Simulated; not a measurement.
{"material": "amorphous Ga₀.₇Nb₀.₃O₁.₈ on monolayer MoS₂", "family": "amorphous insulators on monolayer channels", "design": {"channel": "MoS2", "host": "Ga", "guest": "Nb", "share": 0.3, "nitrogen": 0}, "what": "one periodic stack of amorphous Ga₀.₇Nb₀.₃O₁.₈ and monolayer MoS₂, with two interfaces", "formula": "Ga31Mo12Nb13H8O83S24", "method": "A stack is periodic, with one perfect trigonal prismatic sheet of 12 formula units between the two faces of a film of the insulator. The film was melted and quenched alone by the learned potential PET-MAD, with every mass set to 25 u, and four hydrogens on each face, which extra anions balance (two H₂O in an oxide). Restraints kept it within 21 Å, the anions apart, and each hydrogen on an anion near its face. That potential, with D3's dispersion, laid the sheet on the film and set the stack's height. Then r²SCAN+rVV10 relaxed its atoms for up to about eight steps at Γ, and r²SCAN at one other k-point lined up the sheet and the film's middle by the potentials at their atoms. The insulator's edges are medians over 6 cells of the glass alone, which PET-MAD quenched and r²SCAN relaxed. They are from PBE0 with 1/ε∞ of exact exchange, in one snapshot of PET-MAD's zero-point and 300 K vibrations. The sheet is cut from the 2H crystal, as r²SCAN+rVV10 relaxes that. Its edges are the free sheet's in HSE06, each moved as spin–orbit coupling moves r²SCAN's. The code is our DFT code, but for the crystal, the spin–orbit shifts and the glass's ε∞, which are VASP's.", "check_against_measurements": {"summary": "This method failed its check, against 20 barriers for holes by photoemission on MoS₂ and WS₂ of one or more layers. A change of insulator was 1.31 eV off (root mean square), where 0.5 was allowed and predicting no change gives 1.28. The values were 1.0 eV off, and the worst, one each of TiO₂ and ZnO, 2.5 eV. Three changes of channel on silica were 0.95 eV off, against 0.57. Six conduction edges by internal photoemission were from 0.4 eV too low to 1.4 eV too high. These figures are from before hydrogen was tethered to the anions in the melt. The channel's gap, which the barrier for electrons subtracts, is unchecked, as are the density, the permittivity and the bonds.", "properties": {}}, "caveats": ["The barriers rest on the dipoles of the film's faces, which the potential and the assumed amount of hydrogen set, and the standard errors leave that out. The potential feels no long-range field, and nothing keeps a film unpolarised. So a stack's barriers are for the film's middle, between faces whose own can differ by 2 eV. An insulator that is grown on a sheet may meet it quite differently, and its screening of the sheet's gap isn't included.", "A stack has a gap if r²SCAN gives it over 0.3 eV at its one k-point. The others are averaged in, and the mean is unsound if they are the majority.", "By our own rule, a cell is partly crystallised if its cations' strongest Bragg peak is over half a perfect crystal's. Glassy ones have 0.15 to 0.4 of it, and some lie between.", "The hybrid's gaps of these glasses can miss those of real films by about 2 eV either way. Silica's is 9.9 eV against a measured 8.9 (Afanas'ev and Stesmans, 2000).", "The quick quench leaves defects in some films, such as molecules of water, or silicon with under four anions."], "this_stack": {"electron_barrier_ev": 0.774, "hole_barrier_ev": 3.039, "r2scan_gap_at_one_k_point_ev": 1.781}, "mean_of_all_stacks": {"electron_barrier_ev": 1.098, "hole_barrier_ev": 2.716, "percent_with_a_gap": 100.0}, "partly_crystallised": false, "strongest_bragg_peak_of_the_cations": 0.297, "closest_pair_across_without_hydrogen": {"atoms": "S–O", "angstrom": 2.88}, "hydrogens_on_no_anion": 0, "oxygens_with_two_or_more_hydrogens": 1, "quench_ps": 15.0, "structure_from_learned_potential": {"lattice_angstrom": [[11.0, 0.0, 0.0], [-5.5, 9.526, 0.0], [0.0, 0.0, 25.873]], "sites_fractional": [["Mo", 0.1186, 0.6506, 0.0598], ["S", 0.7868, 0.3184, 0.9998], ["S", 0.7844, 0.317, 0.1197], ["Mo", 0.2848, 0.9839, 0.0592], ["S", 0.9507, 0.6514, 0.0005], ["S", 0.9517, 0.6515, 0.1199], ["Mo", 0.1172, 0.1504, 0.0595], ["S", 0.7831, 0.8167, 0.9995], ["S", 0.7839, 0.8179, 0.1198], ["Mo", 0.285, 0.4842, 0.0599], ["S", 0.9514, 0.1516, 0.9994], ["S", 0.951, 0.1506, 0.1198], ["Mo", 0.4519, 0.8176, 0.0593], ["S", 0.118, 0.4836, 0.0001], ["S", 0.1185, 0.4844, 0.1201], ["Mo", 0.4522, 0.3176, 0.0594], ["S", 0.1172, 0.9838, 0.9996], ["S", 0.1161, 0.983, 0.1187], ["Mo", 0.6177, 0.6505, 0.0598], ["S", 0.2844, 0.3174, 0.9998], ["S", 0.285, 0.3167, 0.1198], ["Mo", 0.7839, 0.9842, 0.0593], ["S", 0.452, 0.6505, 0.9996], ["S", 0.4517, 0.6519, 0.1197], ["Mo", 0.6186, 0.1507, 0.059], ["S", 0.2847, 0.8165, 0.9991], ["S", 0.2857, 0.8186, 0.1196], ["Mo", 0.7843, 0.4838, 0.0599], ["S", 0.4521, 0.1516, 0.9989], ["S", 0.4524, 0.1508, 0.1189], ["Mo", 0.9498, 0.8173, 0.0595], ["S", 0.6186, 0.4848, 0.9996], ["S", 0.6178, 0.4842, 0.1199], ["Mo", 0.9518, 0.3175, 0.06], ["S", 0.6179, 0.9839, 0.999], ["S", 0.6175, 0.9844, 0.1193], ["Ga", 0.2337, 0.9815, 0.679], ["O", 0.0119, 0.2945, 0.7345], ["O", 0.2912, 0.9027, 0.7302], ["O", 0.3939, 0.3496, 0.8819], ["O", 0.005, 0.5785, 0.9001], ["Ga", 0.4486, 0.422, 0.4057], ["O", 0.9692, 0.9584, 0.8919], ["O", 0.6825, 0.4083, 0.6952], ["O", 0.3039, 0.2976, 0.5928], ["O", 0.8384, 0.2746, 0.6397], ["Nb", 0.5315, 0.4815, 0.6791], ["Ga", 0.0918, 0.912, 0.5583], ["O", 0.0751, 0.5989, 0.7075], ["Ga", 0.2218, 0.3311, 0.6485], ["O", 0.4964, 0.1061, 0.8554], ["Ga", 0.9221, 0.7266, 0.6512], ["O", 0.8474, 0.564, 0.7927], ["O", 0.7245, 0.5996, 0.5349], ["Ga", 0.5609, 0.7465, 0.3513], ["Ga", 0.0334, 0.6375, 0.4259], ["Nb", 0.1465, 0.4832, 0.7428], ["O", 0.5253, 0.6354, 0.8296], ["Nb", 0.3044, 0.3814, 0.5229], ["O", 0.4833, 0.0764, 0.5472], ["O", 0.3869, 0.8069, 0.5068], ["Ga", 0.9916, 0.3778, 0.3443], ["O", 0.3779, 0.1151, 0.6394], ["O", 0.8801, 0.5362, 0.4674], ["Nb", 0.9248, 0.8967, 0.3936], ["O", 0.0833, 0.5576, 0.3725], ["O", 0.3256, 0.4445, 0.4499], ["Nb", 0.7015, 0.456, 0.4912], ["O", 0.0908, 0.5554, 0.7996], ["O", 0.2312, 0.0065, 0.884], ["O", 0.6766, 0.2609, 0.4663], ["O", 0.5699, 0.186, 0.3659], ["O", 0.6434, 0.6076, 0.731], ["O", 0.1517, 0.3681, 0.3655], ["Ga", 0.7529, 0.389, 0.6315], ["Nb", 0.3562, 0.4727, 0.848], ["O", 0.2492, 0.7045, 0.5967], ["O", 0.7664, 0.6516, 0.871], ["Ga", 0.846, 0.5391, 0.8693], ["O", 0.351, 0.5514, 0.5512], ["O", 0.2558, 0.0697, 0.538], ["Ga", 0.7003, 0.8409, 0.6606], ["O", 0.6187, 0.4778, 0.4326], ["Ga", 0.9673, 0.2931, 0.5808], ["Ga", 0.1642, 0.6304, 0.8658], ["O", 0.633, 0.7678, 0.4921], ["O", 0.1048, 0.255, 0.5205], ["Ga", 0.1829, 0.2241, 0.3461], ["Ga", 0.9444, 0.0765, 0.5129], ["Nb", 0.3124, 0.9519, 0.8124], ["O", 0.6211, 0.828, 0.5939], ["O", 0.9242, 0.9182, 0.5492], ["O", 0.1463, 0.0725, 0.7082], ["O", 0.0392, 0.215, 0.6277], ["O", 0.7638, 0.7267, 0.6315], ["Ga", 0.2182, 0.1985, 0.7647], ["O", 0.9559, 0.7806, 0.7189], ["Ga", 0.8892, 0.0063, 0.8399], ["Nb", 0.441, 0.8234, 0.7265], ["O", 0.4566, 0.3405, 0.5151], ["O", 0.8352, 0.1478, 0.5425], ["Ga", 0.7274, 0.7611, 0.5557], ["O", 0.5795, 0.4149, 0.8], ["Ga", 0.1832, 0.6507, 0.53], ["Ga", 0.9616, 0.9506, 0.7379], ["O", 0.0096, 0.7879, 0.408], ["O", 0.3054, 0.8095, 0.8554], ["Nb", 0.5272, 0.8297, 0.4603], ["O", 0.3278, 0.2345, 0.3902], ["Ga", 0.7104, 0.3848, 0.7629], ["O", 0.253, 0.0421, 0.2097], ["O", 0.8131, 0.842, 0.7921], ["O", 0.1875, 0.4788, 0.6658], ["Ga", 0.6719, 0.1593, 0.5268], ["O", 0.4161, 0.692, 0.4046], ["O", 0.9218, 0.0013, 0.4491], ["Nb", 0.6702, 0.1354, 0.4079], ["Ga", 0.092, 0.5705, 0.6334], ["O", 0.942, 0.353, 0.2782], ["O", 0.5187, 0.7659, 0.2868], ["O", 0.4868, 0.5367, 0.348], ["O", 0.2524, 0.5285, 0.8852], ["O", 0.3807, 0.994, 0.436], ["Ga", 0.3286, 0.9571, 0.5032], ["Ga", 0.2324, 0.5324, 0.41], ["O", 0.6818, 0.3185, 0.5634], ["O", 0.2418, 0.3762, 0.7904], ["O", 0.5615, 0.3995, 0.6181], ["O", 0.0462, 0.4758, 0.5671], ["O", 0.1404, 0.8009, 0.5173], ["O", 0.7589, 0.0505, 0.8549], ["O", 0.7445, 0.7907, 0.3693], ["Nb", 0.6946, 0.6495, 0.8049], ["Ga", 0.9084, 0.1833, 0.6811], ["Nb", 0.3438, 0.1441, 0.2623], ["Ga", 0.6484, 0.1004, 0.8217], ["O", 0.0313, 0.0875, 0.7905], ["Ga", 0.4905, 0.2697, 0.8481], ["Ga", 0.3775, 0.0946, 0.382], ["O", 0.8508, 0.2399, 0.3856], ["O", 0.613, 0.8349, 0.7215], ["O", 0.3062, 0.0227, 0.319], ["O", 0.4697, 0.5909, 0.648], ["Ga", 0.0251, 0.6856, 0.7614], ["O", 0.6876, 0.3665, 0.8845], ["O", 0.1546, 0.5895, 0.4635], ["O", 0.2701, 0.2601, 0.2838], ["O", 0.3456, 0.3429, 0.7024], ["O", 0.9151, 0.5679, 0.6266], ["O", 0.608, 0.938, 0.3897], ["O", 0.4352, 0.8421, 0.6573], ["O", 0.5396, 0.2556, 0.2452], ["O", 0.097, 0.8699, 0.6276], ["O", 0.8605, 0.9975, 0.6884], ["O", 0.4948, 0.9579, 0.7831], ["O", 0.6456, 0.0244, 0.4764], ["O", 0.3355, 0.1491, 0.7973], ["Nb", 0.4406, 0.2178, 0.5794], ["O", 0.0363, 0.0432, 0.3496], ["O", 0.3399, 0.6357, 0.7501], ["Ga", 0.422, 0.7078, 0.6054], ["O", 0.115, 0.8376, 0.8046], ["O", 0.7373, 0.2432, 0.7763], ["H", 0.4409, 0.4922, 0.3159], ["H", 0.8418, 0.311, 0.2749], ["H", 0.5855, 0.2771, 0.2122], ["H", 0.5079, 0.847, 0.2837], ["H", 0.1305, 0.9845, 0.8839], ["H", 0.908, 0.8598, 0.8995], ["H", 0.2407, 0.9578, 0.9134], ["H", 0.7025, 0.3114, 0.9101]]}, "structure_after_r2scan": {"lattice_angstrom": [[11.0, 0.0, 0.0], [-5.5, 9.526, 0.0], [0.0, 0.0, 25.873]], "sites_fractional": [["Mo", 0.0767, 0.6439, 0.0593], ["S", 0.7449, 0.3109, 0.9997], ["S", 0.7436, 0.3104, 0.1198], ["Mo", 0.2436, 0.9775, 0.0593], ["S", 0.9092, 0.6442, 0.9994], ["S", 0.9104, 0.6447, 0.1199], ["Mo", 0.0772, 0.1443, 0.0592], ["S", 0.7438, 0.8114, 0.9987], ["S", 0.7439, 0.8117, 0.1197], ["Mo", 0.2441, 0.4779, 0.0595], ["S", 0.9111, 0.1447, 0.9987], ["S", 0.9109, 0.144, 0.1198], ["Mo", 0.4106, 0.8112, 0.059], ["S", 0.0778, 0.4774, 0.9993], ["S", 0.0777, 0.4781, 0.12], ["Mo", 0.4106, 0.3115, 0.059], ["S", 0.0777, 0.9776, 0.9994], ["S", 0.0765, 0.9775, 0.1194], ["Mo", 0.5775, 0.6447, 0.0594], ["S", 0.2436, 0.3114, 0.9988], ["S", 0.244, 0.3107, 0.1197], ["Mo", 0.744, 0.9781, 0.0591], ["S", 0.411, 0.6443, 0.999], ["S", 0.4109, 0.645, 0.1197], ["Mo", 0.577, 0.1437, 0.059], ["S", 0.2432, 0.8103, 0.9986], ["S", 0.2437, 0.811, 0.1195], ["Mo", 0.7434, 0.4778, 0.0596], ["S", 0.411, 0.1449, 0.9987], ["S", 0.4104, 0.1444, 0.1189], ["Mo", 0.9101, 0.8113, 0.0593], ["S", 0.5776, 0.4783, 0.9989], ["S", 0.5766, 0.4777, 0.1198], ["Mo", 0.9117, 0.311, 0.0597], ["S", 0.5772, 0.9776, 0.9985], ["S", 0.577, 0.9775, 0.1196], ["Ga", 0.2457, 0.9856, 0.6789], ["O", 0.022, 0.3003, 0.7342], ["O", 0.3033, 0.9074, 0.73], ["O", 0.4022, 0.3548, 0.882], ["O", 0.0197, 0.6034, 0.8996], ["Ga", 0.4599, 0.4191, 0.4058], ["O", 0.9813, 0.9643, 0.8898], ["O", 0.698, 0.4168, 0.6955], ["O", 0.3169, 0.3011, 0.5934], ["O", 0.8494, 0.2788, 0.6393], ["Nb", 0.5442, 0.485, 0.6793], ["Ga", 0.1051, 0.9151, 0.5585], ["O", 0.0853, 0.6038, 0.7077], ["Ga", 0.2349, 0.3365, 0.6489], ["O", 0.5085, 0.1145, 0.8552], ["Ga", 0.9346, 0.7306, 0.651], ["O", 0.8584, 0.5745, 0.7934], ["O", 0.7354, 0.6019, 0.5347], ["Ga", 0.5724, 0.7479, 0.352], ["Ga", 0.0438, 0.6346, 0.426], ["Nb", 0.1571, 0.4887, 0.7437], ["O", 0.5312, 0.6402, 0.8287], ["Nb", 0.3177, 0.384, 0.5235], ["O", 0.4969, 0.078, 0.5478], ["O", 0.3998, 0.8086, 0.5077], ["Ga", 0.0053, 0.3742, 0.3443], ["O", 0.3923, 0.1182, 0.6398], ["O", 0.8929, 0.5357, 0.4688], ["Nb", 0.9356, 0.8946, 0.3945], ["O", 0.0936, 0.553, 0.3731], ["O", 0.3395, 0.4445, 0.4506], ["Nb", 0.7133, 0.4564, 0.4919], ["O", 0.0982, 0.5613, 0.7994], ["O", 0.2423, 0.0099, 0.884], ["O", 0.6865, 0.2609, 0.4662], ["O", 0.5769, 0.1839, 0.3652], ["O", 0.657, 0.6134, 0.7301], ["O", 0.1639, 0.3642, 0.3671], ["Ga", 0.7646, 0.3939, 0.6314], ["Nb", 0.3639, 0.4781, 0.8488], ["O", 0.2618, 0.708, 0.5973], ["O", 0.7706, 0.6584, 0.8705], ["Ga", 0.8563, 0.5515, 0.8701], ["O", 0.3592, 0.5528, 0.5514], ["O", 0.2696, 0.0731, 0.5384], ["Ga", 0.7128, 0.8446, 0.6608], ["O", 0.6297, 0.4759, 0.4333], ["Ga", 0.98, 0.2972, 0.5808], ["Ga", 0.1744, 0.6381, 0.8657], ["O", 0.6452, 0.7702, 0.4929], ["O", 0.118, 0.2579, 0.5209], ["Ga", 0.1949, 0.2208, 0.3462], ["Ga", 0.9579, 0.0796, 0.5133], ["Nb", 0.3246, 0.9593, 0.8114], ["O", 0.6334, 0.8314, 0.5943], ["O", 0.9372, 0.9214, 0.5501], ["O", 0.1592, 0.0775, 0.7076], ["O", 0.0521, 0.2212, 0.6283], ["O", 0.7764, 0.7309, 0.6313], ["Ga", 0.2305, 0.2045, 0.7644], ["O", 0.9685, 0.7867, 0.7182], ["Ga", 0.9011, 0.0126, 0.8385], ["Nb", 0.4547, 0.831, 0.727], ["O", 0.4703, 0.3426, 0.5159], ["O", 0.8487, 0.1511, 0.5426], ["Ga", 0.7402, 0.764, 0.5559], ["O", 0.5892, 0.4225, 0.7994], ["Ga", 0.1971, 0.6527, 0.5303], ["Ga", 0.9744, 0.9561, 0.7374], ["O", 0.0197, 0.7852, 0.4086], ["O", 0.3181, 0.8139, 0.8519], ["Nb", 0.5395, 0.8317, 0.4606], ["O", 0.3384, 0.2317, 0.3913], ["Ga", 0.7237, 0.3955, 0.7637], ["O", 0.2203, 0.0024, 0.215], ["O", 0.8249, 0.849, 0.7908], ["O", 0.1999, 0.4844, 0.6666], ["Ga", 0.6846, 0.1604, 0.5264], ["O", 0.4279, 0.6919, 0.4055], ["O", 0.9362, 0.9999, 0.4504], ["Nb", 0.6789, 0.1359, 0.4074], ["Ga", 0.1041, 0.575, 0.634], ["O", 0.9693, 0.3483, 0.2772], ["O", 0.5337, 0.7652, 0.2868], ["O", 0.4961, 0.5357, 0.3489], ["O", 0.2575, 0.5324, 0.8851], ["O", 0.3989, 0.9969, 0.4374], ["Ga", 0.3424, 0.958, 0.5041], ["Ga", 0.2447, 0.5311, 0.4107], ["O", 0.6939, 0.3209, 0.5629], ["O", 0.2534, 0.3835, 0.7901], ["O", 0.575, 0.4001, 0.6188], ["O", 0.0592, 0.4802, 0.5677], ["O", 0.1546, 0.8037, 0.5184], ["O", 0.7712, 0.0571, 0.8531], ["O", 0.7539, 0.7898, 0.3715], ["Nb", 0.7023, 0.6572, 0.8045], ["Ga", 0.9195, 0.1884, 0.6811], ["Nb", 0.3301, 0.1117, 0.2625], ["Ga", 0.6609, 0.1101, 0.8219], ["O", 0.0437, 0.095, 0.7893], ["Ga", 0.5021, 0.2781, 0.8483], ["Ga", 0.3857, 0.09, 0.3823], ["O", 0.8591, 0.2395, 0.3846], ["O", 0.6239, 0.8362, 0.7214], ["O", 0.3004, 0.0034, 0.323], ["O", 0.4812, 0.5925, 0.6473], ["Ga", 0.0366, 0.6927, 0.7618], ["O", 0.7002, 0.3764, 0.8837], ["O", 0.1676, 0.5908, 0.4638], ["O", 0.2794, 0.2469, 0.284], ["O", 0.3583, 0.3478, 0.7027], ["O", 0.927, 0.5721, 0.626], ["O", 0.6162, 0.9376, 0.3899], ["O", 0.4486, 0.8483, 0.6575], ["O", 0.523, 0.205, 0.2407], ["O", 0.1104, 0.873, 0.6276], ["O", 0.8723, 0.0026, 0.688], ["O", 0.5097, 0.9704, 0.7815], ["O", 0.6598, 0.0265, 0.476], ["O", 0.3483, 0.1565, 0.797], ["Nb", 0.4544, 0.22, 0.5796], ["O", 0.0457, 0.0406, 0.3506], ["O", 0.3486, 0.6438, 0.7509], ["Ga", 0.4349, 0.7131, 0.6063], ["O", 0.1271, 0.8487, 0.8031], ["O", 0.7509, 0.254, 0.7769], ["H", 0.4631, 0.492, 0.3155], ["H", 0.8704, 0.2949, 0.2698], ["H", 0.5541, 0.2035, 0.206], ["H", 0.5174, 0.8425, 0.2817], ["H", 0.141, 0.9859, 0.8839], ["H", 0.9162, 0.8709, 0.9022], ["H", 0.2547, 0.9649, 0.9141], ["H", 0.7112, 0.3285, 0.9134]]}, "definitions": "The barrier for holes is the channel's valence edge less the insulator's, and that for electrons is the insulator's conduction edge less the channel's. By our own rule, the glass's valence edge passes over one filled level for every 20 anions, which in oxides usually puts it 0.2 to 0.7 eV under the highest, and with nitrogen can put it further. Its conduction edge passes over up to as many empty levels that are spread over fewer than ten atoms.", "run_times": ["r²SCAN and HSE06 on the channel in our DFT code, 2 runs (3 to 12 atoms): 8 to 30 s each on 16 vCPUs (AMD EPYC, Intel Xeon).", "melt, quench and vibrations of the glass with PET-MAD, 6 runs (112 atoms): 2,828 to 3,188 s each on 4 vCPUs (AMD EPYC).", "r²SCAN relaxation of the glass in our DFT code, 6 runs (112 atoms): 239 to 652 s each on 16 vCPUs (AMD EPYC).", "levels of the glass in our DFT code, once with HSE06 and twice with dielectric-dependent PBE0, 6 runs (112 atoms): 345 to 724 s each on 16 vCPUs (AMD EPYC, Intel Xeon).", "melt and quench of the film with PET-MAD, 16 runs (135 atoms): 1,476 to 3,249 s each on 4 vCPUs (AMD EPYC, Intel Xeon).", "relaxation of the sheet on the film with PET-MAD and D3, 16 runs (171 atoms): 397 to 659 s each on 4 vCPUs (AMD EPYC, Intel Xeon).", "r²SCAN+rVV10 relaxation of the stack in our DFT code, 16 runs (171 atoms): 58 to 159 s each on 16 vCPUs (AMD EPYC, Intel Xeon)."]}